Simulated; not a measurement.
{"material": "amorphous Be₀.₆Nd₀.₄O₁.₂ on InP", "family": "amorphous insulators on silicon, germanium and other cubic channels", "design": {"channel": "InP", "host": "Be", "guest": "Nd", "share": 0.4, "nitrogen": 0}, "what": "one periodic stack of amorphous Be₀.₆Nd₀.₄O₁.₂ and InP(001), with two interfaces", "formula": "Be45In48Nd30O102P40", "method": "A stack is periodic, with two abrupt interfaces on InP(001), and has no native oxide, interlayer, hydrogen or fixed charge. Both of the channel's faces end in In. The insulator has just enough extra anions to take the electrons of the faces' cut bonds. The insulator was melted and quenched between the faces by the learned potential PET-MAD, with every mass set to 25 u, under restraints that keep the channel whole, its back bonds free of anions, the anions apart and the film unpolarised. Then r²SCAN relaxed it for up to about eight steps at one k-point, with the channel's inner planes held, and lined up the two sides by the potentials at their atoms. The insulator's edges are medians over 6 cells of the glass alone, which PET-MAD quenched and r²SCAN relaxed. They are from PBE0 with 1/ε∞ of exact exchange, in one snapshot of PET-MAD's zero-point and 300 K vibrations. The channel's edges are HSE06's at r²SCAN's lattice, with the valence edge raised as spin–orbit coupling raises r²SCAN's. The code is our DFT code, but for the channel's lattice and spin–orbit shift and the glass's ε∞, which are VASP's.", "check_against_measurements": {"summary": "This method failed its check, against internal photoemission from one group on 12 channels and photoemission from seven groups on silicon. Between channels, a change in the insulator's conduction edge over the channel's valence edge was 0.68 eV off (root mean square), where 0.5 was allowed and predicting no change gives 0.70. A change of insulator was 0.69 eV off for electrons, against 0.64, and 0.87 for holes, against 0.92. Without silica, both were about twice as far off as predicting no change. Against internal photoemission, the conduction edges of insulators other than silica lay 0.5 eV too low on silicon, on average, and 0.5 eV too high on germanium. Barriers for holes were 0.7 eV too high on average, and Al₂O₃'s and HfO₂'s on silicon 0.9 to 2.3 eV too high. Nine of the alloy channels weren't compared, SiGe among them. The channel's gap, which the barrier for electrons subtracts, is unchecked, as are the density, the permittivity and the bonds.", "properties": {}}, "known_limit": "Where our DFT code holds a lanthanide's 4f shell in the core, it uses pslibrary's PAW files with an added f projector. That projector was set by agreement with VASP, so a repeat in VASP isn't wholly independent.", "caveats": ["The potential feels no long-range field, and it sets where the ions near the interface end up, and so the interface's dipole. Melting eight pairs again in r²SCAN moved their mean barriers by up to 0.7 eV, and the standard errors leave that out.", "A stack has a gap if r²SCAN gives it over 0.3 eV at its one k-point. The others are averaged in, and the mean is unsound if they are the majority.", "The learned potential treated Nd as La. DFT has Nd with its 4f shell in the core, so the edges leave out any 4f levels.", "By our own rule, a cell is partly crystallised if its cations' strongest Bragg peak is over half a perfect crystal's. Glassy ones have 0.15 to 0.4 of it, and some lie between.", "The hybrid's gaps of these glasses can miss those of real films by about 2 eV either way. Silica's is 9.9 eV against a measured 8.9 (Afanas'ev and Stesmans, 2000)."], "this_stack": {"electron_barrier_ev": 2.632, "hole_barrier_ev": 2.053, "r2scan_gap_at_one_k_point_ev": 1.721}, "mean_of_all_stacks": {"electron_barrier_ev": 2.689, "hole_barrier_ev": 1.997, "percent_with_a_gap": 100.0}, "partly_crystallised": false, "strongest_bragg_peak_of_the_cations": 0.086, "mean_atom_of_the_channel_faces": {"bonds_to_insulator_anions": 2.375, "bonds_to_insulator_cations": 0.125, "bonds_along_the_face": 0.0, "share_with_under_four_bonds": 0.0}, "largest_force_left_ev_angstrom": 0.202, "quench_ps": 13.8, "structure_from_learned_potential": {"lattice_angstrom": [[11.81, 0.0, 0.0], [0.0, 11.81, 0.0], [0.0, 0.0, 32.592]], "sites_fractional": [["In", 0.0252, 0.0132, 0.458], ["In", 0.2486, 0.2625, 0.4561], ["In", 0.0022, 0.5006, 0.4448], ["In", 0.254, 0.7255, 0.4556], ["In", 0.5389, 0.0412, 0.4543], ["In", 0.7791, 0.2641, 0.4576], ["In", 0.5063, 0.4841, 0.4524], ["In", 0.7713, 0.8022, 0.4594], ["P", 0.1334, 0.3767, 0.4038], ["P", 0.3791, 0.1327, 0.4105], ["P", 0.1376, 0.8722, 0.4128], ["P", 0.3882, 0.6205, 0.4087], ["P", 0.6402, 0.3705, 0.4083], ["P", 0.8897, 0.1269, 0.4106], ["P", 0.6285, 0.8876, 0.4098], ["P", 0.8688, 0.6425, 0.4117], ["In", 0.0031, 0.251, 0.362], ["In", 0.2557, 0.0029, 0.3646], ["In", 0.0035, 0.7555, 0.3644], ["In", 0.2569, 0.5044, 0.3612], ["In", 0.503, 0.2531, 0.3629], ["In", 0.7584, 0.0081, 0.3632], ["In", 0.5048, 0.7554, 0.3632], ["In", 0.7535, 0.5067, 0.3634], ["P", 0.125, 0.125, 0.3171], ["P", 0.375, 0.375, 0.3171], ["P", 0.125, 0.625, 0.3171], ["P", 0.375, 0.875, 0.3171], ["P", 0.625, 0.125, 0.3171], ["P", 0.875, 0.375, 0.3171], ["P", 0.625, 0.625, 0.3171], ["P", 0.875, 0.875, 0.3171], ["In", 0.0, 0.0, 0.2718], ["In", 0.25, 0.25, 0.2718], ["In", 0.0, 0.5, 0.2718], ["In", 0.25, 0.75, 0.2718], ["In", 0.5, 0.0, 0.2718], ["In", 0.75, 0.25, 0.2718], ["In", 0.5, 0.5, 0.2718], ["In", 0.75, 0.75, 0.2718], ["P", 0.125, 0.375, 0.2265], ["P", 0.375, 0.125, 0.2265], ["P", 0.125, 0.875, 0.2265], ["P", 0.375, 0.625, 0.2265], ["P", 0.625, 0.375, 0.2265], ["P", 0.875, 0.125, 0.2265], ["P", 0.625, 0.875, 0.2265], ["P", 0.875, 0.625, 0.2265], ["In", 0.0, 0.25, 0.1812], ["In", 0.25, 0.0, 0.1812], ["In", 0.0, 0.75, 0.1812], ["In", 0.25, 0.5, 0.1812], ["In", 0.5, 0.25, 0.1812], ["In", 0.75, 0.0, 0.1812], ["In", 0.5, 0.75, 0.1812], ["In", 0.75, 0.5, 0.1812], ["P", 0.125, 0.125, 0.1359], ["P", 0.375, 0.375, 0.1359], ["P", 0.125, 0.625, 0.1359], ["P", 0.375, 0.875, 0.1359], ["P", 0.625, 0.125, 0.1359], ["P", 0.875, 0.375, 0.1359], ["P", 0.625, 0.625, 0.1359], ["P", 0.875, 0.875, 0.1359], ["In", 0.0052, 0.9951, 0.0912], ["In", 0.2542, 0.2438, 0.0924], ["In", 0.9881, 0.5102, 0.0923], ["In", 0.2499, 0.7544, 0.0909], ["In", 0.4949, 0.0077, 0.0915], ["In", 0.7456, 0.2529, 0.0902], ["In", 0.5086, 0.5, 0.09], ["In", 0.7527, 0.7457, 0.0891], ["P", 0.1195, 0.3772, 0.0559], ["P", 0.3738, 0.1287, 0.0422], ["P", 0.1255, 0.8724, 0.043], ["P", 0.3929, 0.6416, 0.0473], ["P", 0.6381, 0.3847, 0.0394], ["P", 0.8785, 0.1251, 0.0491], ["P", 0.627, 0.8841, 0.0493], ["P", 0.8765, 0.6213, 0.0374], ["In", 0.0094, 0.2514, 0.0097], ["In", 0.2434, 0.9998, 0.9956], ["In", 0.036, 0.7195, 0.9956], ["In", 0.2507, 0.5054, 0.0208], ["In", 0.4742, 0.2912, 0.0035], ["In", 0.7654, 0.9936, 0.0052], ["In", 0.4855, 0.7964, 0.0013], ["In", 0.7895, 0.4744, 0.9847], ["O", 0.6069, 0.5306, 0.6431], ["O", 0.1999, 0.3909, 0.5067], ["Be", 0.9889, 0.2733, 0.7534], ["O", 0.3299, 0.6524, 0.7138], ["Nd", 0.9756, 0.7077, 0.8798], ["O", 0.9923, 0.2187, 0.7097], ["O", 0.7833, 0.9465, 0.7956], ["O", 0.4771, 0.2287, 0.9433], ["O", 0.9529, 0.7157, 0.6609], ["O", 0.7096, 0.0943, 0.9584], ["O", 0.1001, 0.5633, 0.6377], ["O", 0.6296, 0.062, 0.7083], ["Nd", 0.2345, 0.0988, 0.6367], ["Be", 0.3382, 0.4177, 0.5161], ["Nd", 0.4225, 0.4844, 0.616], ["O", 0.9132, 0.5475, 0.9307], ["O", 0.3396, 0.3975, 0.9814], ["O", 0.1193, 0.6105, 0.4777], ["O", 0.7649, 0.4813, 0.7219], ["O", 0.0618, 0.0341, 0.6064], ["Nd", 0.2996, 0.2982, 0.7617], ["Be", 0.3779, 0.2892, 0.6774], ["O", 0.2537, 0.1817, 0.5724], ["Nd", 0.2094, 0.6086, 0.8033], ["Be", 0.8914, 0.9126, 0.7639], ["O", 0.1541, 0.5892, 0.5556], ["O", 0.5873, 0.5493, 0.505], ["O", 0.0275, 0.8078, 0.9407], ["Be", 0.0132, 0.7347, 0.7693], ["O", 0.7748, 0.3209, 0.8484], ["O", 0.8284, 0.3213, 0.6689], ["Nd", 0.7986, 0.4778, 0.7975], ["Be", 0.3169, 0.2941, 0.5878], ["O", 0.3981, 0.3679, 0.5575], ["O", 0.9814, 0.497, 0.7015], ["Nd", 0.1358, 0.1193, 0.8372], ["Be", 0.1869, 0.5289, 0.5092], ["O", 0.3671, 0.3967, 0.8928], ["Be", 0.5094, 0.8472, 0.8415], ["O", 0.6936, 0.645, 0.7725], ["Be", 0.0899, 0.3788, 0.8098], ["O", 0.4266, 0.8424, 0.731], ["Be", 0.0608, 0.3144, 0.8883], ["Nd", 0.4579, 0.0198, 0.7458], ["Be", 0.8886, 0.2638, 0.8276], ["Nd", 0.1721, 0.7323, 0.6805], ["O", 0.8207, 0.8682, 0.9649], ["O", 0.7341, 0.7312, 0.6383], ["O", 0.9167, 0.3485, 0.9652], ["Be", 0.5642, 0.2864, 0.7994], ["Be", 0.92, 0.2229, 0.6678], ["O", 0.6986, 0.4794, 0.9299], ["O", 0.9, 0.6524, 0.5816], ["O", 0.3268, 0.5594, 0.5131], ["O", 0.9112, 0.155, 0.562], ["O", 0.1144, 0.8952, 0.5408], ["O", 0.3655, 0.789, 0.6545], ["Be", 0.7885, 0.5691, 0.9085], ["O", 0.4725, 0.8956, 0.8856], ["Nd", 0.7678, 0.0017, 0.5471], ["O", 0.3688, 0.8901, 0.9694], ["O", 0.5545, 0.6899, 0.6937], ["Be", 0.8562, 0.542, 0.5606], ["O", 0.9058, 0.7848, 0.753], ["Be", 0.0453, 0.8863, 0.8277], ["O", 0.8404, 0.5387, 0.646], ["Nd", 0.5728, 0.4313, 0.7138], ["O", 0.7311, 0.3596, 0.5145], ["O", 0.4129, 0.7442, 0.8321], ["Be", 0.0854, 0.0904, 0.9396], ["O", 0.0358, 0.4914, 0.7883], ["O", 0.4412, 0.6789, 0.9077], ["O", 0.855, 0.1255, 0.8409], ["O", 0.124, 0.9305, 0.6811], ["Nd", 0.5504, 0.0543, 0.923], ["O", 0.6531, 0.1801, 0.581], ["O", 0.9641, 0.0323, 0.9446], ["Be", 0.3253, 0.5217, 0.7208], ["O", 0.4043, 0.3551, 0.4783], ["Nd", 0.2697, 0.5462, 0.9207], ["O", 0.6761, 0.8271, 0.5134], ["O", 0.397, 0.2686, 0.6291], ["O", 0.4067, 0.0189, 0.6639], ["Be", 0.7226, 0.5351, 0.6211], ["O", 0.8962, 0.9884, 0.7228], ["Be", 0.8501, 0.4438, 0.6873], ["Be", 0.281, 0.6212, 0.5515], ["O", 0.8702, 0.1143, 0.6432], ["Nd", 0.0788, 0.2707, 0.5454], ["Nd", 0.9927, 0.7397, 0.5315], ["O", 0.9317, 0.4171, 0.5571], ["O", 0.2258, 0.4095, 0.8237], ["O", 0.5044, 0.5389, 0.8416], ["O", 0.4467, 0.3249, 0.8197], ["Be", 0.0682, 0.5258, 0.7411], ["Nd", 0.8056, 0.3051, 0.5954], ["Nd", 0.2685, 0.8544, 0.8962], ["Nd", 0.5824, 0.0986, 0.6433], ["O", 0.5454, 0.7459, 0.6081], ["O", 0.3532, 0.8091, 0.4995], ["O", 0.6088, 0.4027, 0.7845], ["Be", 0.3261, 0.3396, 0.8501], ["O", 0.0225, 0.25, 0.6256], ["O", 0.1988, 0.4717, 0.7325], ["Nd", 0.7807, 0.6796, 0.7133], ["O", 0.1019, 0.4078, 0.9183], ["Be", 0.8591, 0.6761, 0.626], ["Nd", 0.2918, 0.9846, 0.5312], ["O", 0.6761, 0.9432, 0.6095], ["O", 0.3609, 0.6623, 0.5839], ["Be", 0.939, 0.9058, 0.9456], ["O", 0.1627, 0.9309, 0.8475], ["Be", 0.7227, 0.7028, 0.8672], ["O", 0.1024, 0.2647, 0.7768], ["Be", 0.7137, 0.1967, 0.8406], ["Be", 0.8665, 0.4201, 0.5127], ["Be", 0.5108, 0.7907, 0.9131], ["O", 0.417, 0.4985, 0.7626], ["Nd", 0.513, 0.7022, 0.7714], ["O", 0.7972, 0.5947, 0.8575], ["O", 0.2711, 0.0945, 0.7699], ["Be", 0.4877, 0.4564, 0.8032], ["O", 0.4701, 0.2588, 0.7126], ["O", 0.6369, 0.1813, 0.8001], ["Nd", 0.5462, 0.2474, 0.5268], ["O", 0.251, 0.2305, 0.6905], ["O", 0.1837, 0.664, 0.8761], ["O", 0.0946, 0.6639, 0.7424], ["Nd", 0.9211, 0.9263, 0.6541], ["O", 0.3721, 0.9045, 0.5929], ["Nd", 0.1268, 0.3759, 0.6695], ["Nd", 0.5158, 0.7218, 0.5286], ["O", 0.9157, 0.8957, 0.5773], ["O", 0.9305, 0.3609, 0.4765], ["O", 0.65, 0.1742, 0.883], ["Be", 0.6556, 0.8185, 0.6156], ["Be", 0.4069, 0.7684, 0.6081], ["Be", 0.1474, 0.5193, 0.5962], ["O", 0.2101, 0.0271, 0.9309], ["Be", 0.5973, 0.6697, 0.6487], ["O", 0.1321, 0.1549, 0.9824], ["O", 0.1629, 0.6062, 0.9785], ["Be", 0.8817, 0.9891, 0.8287], ["O", 0.0651, 0.191, 0.9049], ["Nd", 0.5681, 0.3762, 0.8895], ["Nd", 0.846, 0.1718, 0.9144], ["O", 0.0584, 0.754, 0.8127], ["O", 0.904, 0.8983, 0.4866], ["Nd", 0.101, 0.0557, 0.735], ["O", 0.6757, 0.1311, 0.4839], ["O", 0.3698, 0.4379, 0.6825], ["O", 0.5495, 0.9139, 0.8008], ["O", 0.0087, 0.3186, 0.8455], ["Be", 0.3873, 0.9114, 0.6402], ["Be", 0.7259, 0.7977, 0.9441], ["O", 0.9336, 0.8947, 0.8592], ["O", 0.6477, 0.7911, 0.8463], ["O", 0.459, 0.0723, 0.5101], ["O", 0.2173, 0.4057, 0.6015], ["O", 0.1439, 0.1303, 0.4877], ["Be", 0.7039, 0.4988, 0.5234], ["Be", 0.675, 0.8869, 0.8125], ["Nd", 0.2714, 0.2453, 0.9323], ["Be", 0.458, 0.6477, 0.8608], ["Be", 0.4226, 0.7457, 0.6964], ["Be", 0.9681, 0.1327, 0.6079], ["O", 0.8799, 0.2841, 0.7783], ["O", 0.831, 0.5533, 0.5116], ["O", 0.7578, 0.7068, 0.9138], ["O", 0.5948, 0.8229, 0.9486], ["Be", 0.0343, 0.9499, 0.5719], ["O", 0.7256, 0.5029, 0.5757], ["Nd", 0.7704, 0.1257, 0.7486], ["O", 0.9982, 0.9796, 0.7934], ["Be", 0.9862, 0.4422, 0.938], ["Be", 0.9786, 0.5786, 0.66], ["O", 0.2818, 0.2152, 0.8628]]}, "structure_after_r2scan": {"lattice_angstrom": [[11.81, 0.0, 0.0], [0.0, 11.81, 0.0], [0.0, 0.0, 32.592]], "sites_fractional": [["In", 0.0317, 0.9933, 0.4703], ["In", 0.2443, 0.2564, 0.4574], ["In", 0.003, 0.4966, 0.4441], ["In", 0.2486, 0.7222, 0.4573], ["In", 0.5322, 0.0305, 0.455], ["In", 0.7804, 0.2536, 0.4567], ["In", 0.5028, 0.4794, 0.4537], ["In", 0.7569, 0.7916, 0.4579], ["P", 0.134, 0.372, 0.4037], ["P", 0.3773, 0.1302, 0.4107], ["P", 0.1362, 0.87, 0.4145], ["P", 0.3858, 0.6179, 0.4103], ["P", 0.6382, 0.3657, 0.409], ["P", 0.8978, 0.1135, 0.4142], ["P", 0.6233, 0.8848, 0.4079], ["P", 0.8666, 0.6378, 0.4118], ["In", 0.9995, 0.2456, 0.3637], ["In", 0.2535, 0.0009, 0.3655], ["In", 0.0021, 0.7547, 0.3657], ["In", 0.2558, 0.5027, 0.3618], ["In", 0.5009, 0.2509, 0.3634], ["In", 0.7601, 0.0082, 0.3648], ["In", 0.5008, 0.7511, 0.3632], ["In", 0.7514, 0.5034, 0.364], ["P", 0.125, 0.125, 0.3171], ["P", 0.375, 0.375, 0.3171], ["P", 0.125, 0.625, 0.3171], ["P", 0.375, 0.875, 0.3171], ["P", 0.625, 0.125, 0.3171], ["P", 0.875, 0.375, 0.3171], ["P", 0.625, 0.625, 0.3171], ["P", 0.875, 0.875, 0.3171], ["In", 0.0, 0.0, 0.2718], ["In", 0.25, 0.25, 0.2718], ["In", 0.0, 0.5, 0.2718], ["In", 0.25, 0.75, 0.2718], ["In", 0.5, 0.0, 0.2718], ["In", 0.75, 0.25, 0.2718], ["In", 0.5, 0.5, 0.2718], ["In", 0.75, 0.75, 0.2718], ["P", 0.125, 0.375, 0.2265], ["P", 0.375, 0.125, 0.2265], ["P", 0.125, 0.875, 0.2265], ["P", 0.375, 0.625, 0.2265], ["P", 0.625, 0.375, 0.2265], ["P", 0.875, 0.125, 0.2265], ["P", 0.625, 0.875, 0.2265], ["P", 0.875, 0.625, 0.2265], ["In", 0.0, 0.25, 0.1812], ["In", 0.25, 0.0, 0.1812], ["In", 0.0, 0.75, 0.1812], ["In", 0.25, 0.5, 0.1812], ["In", 0.5, 0.25, 0.1812], ["In", 0.75, 0.0, 0.1812], ["In", 0.5, 0.75, 0.1812], ["In", 0.75, 0.5, 0.1812], ["P", 0.125, 0.125, 0.1359], ["P", 0.375, 0.375, 0.1359], ["P", 0.125, 0.625, 0.1359], ["P", 0.375, 0.875, 0.1359], ["P", 0.625, 0.125, 0.1359], ["P", 0.875, 0.375, 0.1359], ["P", 0.625, 0.625, 0.1359], ["P", 0.875, 0.875, 0.1359], ["In", 0.0014, 0.9969, 0.0896], ["In", 0.2497, 0.2469, 0.0918], ["In", 0.9845, 0.5125, 0.0905], ["In", 0.2477, 0.7552, 0.0898], ["In", 0.4974, 0.0063, 0.0893], ["In", 0.7418, 0.2525, 0.0884], ["In", 0.5064, 0.5011, 0.0884], ["In", 0.7501, 0.7473, 0.0866], ["P", 0.1118, 0.3754, 0.0533], ["P", 0.3614, 0.1229, 0.0422], ["P", 0.1171, 0.868, 0.0408], ["P", 0.3875, 0.6411, 0.0447], ["P", 0.6224, 0.3763, 0.0357], ["P", 0.8685, 0.1193, 0.0459], ["P", 0.6308, 0.8878, 0.0439], ["P", 0.8656, 0.615, 0.0338], ["In", 0.9954, 0.2507, 0.0069], ["In", 0.2297, 0.9988, 0.9928], ["In", 0.0227, 0.7186, 0.9917], ["In", 0.2427, 0.5053, 0.0175], ["In", 0.4505, 0.2832, 0.9998], ["In", 0.7758, 0.9871, 0.9933], ["In", 0.4788, 0.8004, 0.9993], ["In", 0.7652, 0.4641, 0.9792], ["O", 0.5733, 0.5206, 0.6348], ["O", 0.1952, 0.3855, 0.5076], ["Be", 0.9606, 0.2525, 0.7522], ["O", 0.3072, 0.6528, 0.7171], ["Nd", 0.9487, 0.6859, 0.8772], ["O", 0.9729, 0.2023, 0.7081], ["O", 0.7564, 0.9351, 0.7965], ["O", 0.441, 0.2098, 0.9408], ["O", 0.9471, 0.715, 0.6623], ["O", 0.6906, 0.0813, 0.9505], ["O", 0.1027, 0.5758, 0.6406], ["O", 0.6036, 0.0719, 0.7026], ["Nd", 0.2033, 0.0926, 0.6429], ["Be", 0.3324, 0.4038, 0.5178], ["Nd", 0.3861, 0.4619, 0.6135], ["O", 0.8854, 0.5312, 0.9256], ["O", 0.3202, 0.392, 0.9766], ["O", 0.1178, 0.6034, 0.4784], ["O", 0.7464, 0.4549, 0.7168], ["O", 0.0524, 0.0064, 0.6055], ["Nd", 0.261, 0.2861, 0.7605], ["Be", 0.3631, 0.2909, 0.6819], ["O", 0.2659, 0.148, 0.5778], ["Nd", 0.1846, 0.5951, 0.8002], ["Be", 0.8638, 0.8903, 0.7622], ["O", 0.1479, 0.6048, 0.5559], ["O", 0.587, 0.5403, 0.5069], ["O", 0.0171, 0.7974, 0.9341], ["Be", 0.9829, 0.7149, 0.7694], ["O", 0.7444, 0.289, 0.844], ["O", 0.8574, 0.3313, 0.656], ["Nd", 0.7678, 0.4513, 0.7916], ["Be", 0.3506, 0.2413, 0.5892], ["O", 0.3904, 0.3351, 0.5582], ["O", 0.963, 0.5007, 0.6972], ["Nd", 0.085, 0.1035, 0.8399], ["Be", 0.185, 0.5233, 0.5107], ["O", 0.3328, 0.3816, 0.8897], ["Be", 0.4681, 0.842, 0.838], ["O", 0.6511, 0.6059, 0.7632], ["Be", 0.0547, 0.369, 0.8086], ["O", 0.4249, 0.8369, 0.7264], ["Be", 0.0352, 0.3056, 0.8854], ["Nd", 0.434, 0.0182, 0.7417], ["Be", 0.8608, 0.2387, 0.8246], ["Nd", 0.1565, 0.7375, 0.6837], ["O", 0.8031, 0.8505, 0.9531], ["O", 0.749, 0.7673, 0.6406], ["O", 0.8943, 0.3361, 0.9613], ["Be", 0.5163, 0.275, 0.7873], ["Be", 0.905, 0.2125, 0.6669], ["O", 0.673, 0.4559, 0.9235], ["O", 0.8971, 0.6371, 0.5847], ["O", 0.324, 0.545, 0.5176], ["O", 0.9189, 0.1378, 0.5584], ["O", 0.0904, 0.9125, 0.5285], ["O", 0.3449, 0.7797, 0.6538], ["Be", 0.7602, 0.5472, 0.9016], ["O", 0.4409, 0.8868, 0.8827], ["Nd", 0.753, 0.983, 0.5435], ["O", 0.3678, 0.9044, 0.9675], ["O", 0.5284, 0.6641, 0.6917], ["Be", 0.856, 0.5252, 0.5634], ["O", 0.8701, 0.7592, 0.7546], ["Be", 0.0235, 0.8641, 0.8267], ["O", 0.7965, 0.5513, 0.6479], ["Nd", 0.5439, 0.4507, 0.7163], ["O", 0.7321, 0.3479, 0.5133], ["O", 0.3791, 0.7332, 0.8295], ["Be", 0.0576, 0.0814, 0.9387], ["O", 0.9992, 0.4721, 0.7826], ["O", 0.4025, 0.6734, 0.9061], ["O", 0.8683, 0.1032, 0.8419], ["O", 0.1055, 0.9303, 0.683], ["Nd", 0.5212, 0.0393, 0.9224], ["O", 0.6348, 0.1831, 0.5801], ["O", 0.9356, 0.022, 0.9427], ["Be", 0.3007, 0.5184, 0.721], ["O", 0.4024, 0.3497, 0.4796], ["Nd", 0.2429, 0.5346, 0.9173], ["O", 0.6589, 0.8207, 0.5119], ["O", 0.404, 0.2561, 0.6334], ["O", 0.3801, 0.0132, 0.6636], ["Be", 0.6966, 0.5167, 0.6189], ["O", 0.8644, 0.9655, 0.721], ["Be", 0.8366, 0.4445, 0.6813], ["Be", 0.278, 0.6284, 0.5509], ["O", 0.8664, 0.1124, 0.6382], ["Nd", 0.0905, 0.2657, 0.5507], ["Nd", 0.9746, 0.7257, 0.5317], ["O", 0.9342, 0.4022, 0.5564], ["O", 0.1882, 0.4035, 0.8209], ["O", 0.4712, 0.5261, 0.8432], ["O", 0.4063, 0.317, 0.8151], ["Be", 0.0442, 0.516, 0.7383], ["Nd", 0.8039, 0.2803, 0.589], ["Nd", 0.234, 0.84, 0.8936], ["Nd", 0.5519, 0.0872, 0.6369], ["O", 0.5416, 0.7405, 0.6106], ["O", 0.3398, 0.7888, 0.5066], ["O", 0.5769, 0.3925, 0.7846], ["Be", 0.2871, 0.3303, 0.8465], ["O", 0.0502, 0.2215, 0.6206], ["O", 0.1748, 0.462, 0.7306], ["Nd", 0.756, 0.6637, 0.7091], ["O", 0.0799, 0.3978, 0.9159], ["Be", 0.8452, 0.6735, 0.6276], ["Nd", 0.2887, 0.9788, 0.5351], ["O", 0.6528, 0.943, 0.6029], ["O", 0.3623, 0.6517, 0.5849], ["Be", 0.9212, 0.893, 0.933], ["O", 0.1398, 0.9169, 0.8434], ["Be", 0.6956, 0.6783, 0.8595], ["O", 0.0687, 0.2364, 0.7788], ["Be", 0.6512, 0.1956, 0.8356], ["Be", 0.8705, 0.412, 0.512], ["Be", 0.4767, 0.783, 0.911], ["O", 0.3874, 0.5054, 0.7645], ["Nd", 0.4862, 0.6992, 0.7705], ["O", 0.773, 0.5707, 0.8505], ["O", 0.2505, 0.0825, 0.7591], ["Be", 0.455, 0.4489, 0.8028], ["O", 0.44, 0.2684, 0.7241], ["O", 0.592, 0.1684, 0.7939], ["Nd", 0.5484, 0.2421, 0.5221], ["O", 0.2325, 0.243, 0.6876], ["O", 0.1558, 0.6517, 0.874], ["O", 0.0733, 0.6557, 0.7422], ["Nd", 0.9031, 0.9146, 0.6513], ["O", 0.3679, 0.8932, 0.5929], ["Nd", 0.1016, 0.3742, 0.6647], ["Nd", 0.5102, 0.7063, 0.5326], ["O", 0.9023, 0.8818, 0.5726], ["O", 0.9267, 0.3589, 0.4735], ["O", 0.6019, 0.1648, 0.8777], ["Be", 0.648, 0.8199, 0.6177], ["Be", 0.3971, 0.7614, 0.6088], ["Be", 0.1346, 0.5348, 0.5965], ["O", 0.1809, 0.0152, 0.9281], ["Be", 0.5512, 0.6476, 0.646], ["O", 0.1135, 0.1492, 0.9792], ["O", 0.1522, 0.6049, 0.9756], ["Be", 0.8631, 0.9684, 0.8288], ["O", 0.0339, 0.1833, 0.9042], ["Nd", 0.5281, 0.3609, 0.8855], ["Nd", 0.817, 0.1706, 0.9078], ["O", 0.0289, 0.7317, 0.813], ["O", 0.8868, 0.88, 0.4866], ["Nd", 0.0693, 0.0406, 0.7379], ["O", 0.6723, 0.1181, 0.4838], ["O", 0.3554, 0.4386, 0.6819], ["O", 0.5198, 0.9081, 0.7998], ["O", 0.9732, 0.312, 0.8443], ["Be", 0.3652, 0.9041, 0.6404], ["Be", 0.7028, 0.7815, 0.9355], ["O", 0.913, 0.8765, 0.861], ["O", 0.6202, 0.7657, 0.838], ["O", 0.4499, 0.0669, 0.5098], ["O", 0.1881, 0.4145, 0.5997], ["O", 0.1519, 0.1293, 0.492], ["Be", 0.7039, 0.4868, 0.5245], ["Be", 0.6444, 0.8747, 0.8114], ["Nd", 0.2418, 0.2352, 0.9276], ["Be", 0.4245, 0.6388, 0.8593], ["Be", 0.4025, 0.7367, 0.6955], ["Be", 0.9709, 0.1161, 0.6051], ["O", 0.8474, 0.255, 0.775], ["O", 0.8333, 0.5458, 0.5138], ["O", 0.729, 0.6849, 0.9063], ["O", 0.573, 0.8099, 0.9427], ["Be", 0.0138, 0.9491, 0.5658], ["O", 0.7265, 0.4808, 0.5756], ["Nd", 0.7376, 0.0979, 0.7493], ["O", 0.9717, 0.9502, 0.7915], ["Be", 0.962, 0.4293, 0.9346], ["Be", 0.9866, 0.5907, 0.6625], ["O", 0.2342, 0.2099, 0.8582]]}, "definitions": "The barrier for holes is the channel's valence edge less the insulator's, and that for electrons is the insulator's conduction edge less the channel's. By our own rule, the glass's valence edge passes over one filled level for every 20 anions, which in oxides usually puts it 0.2 to 0.7 eV under the highest, and with nitrogen can put it further. Its conduction edge passes over up to as many empty levels that are spread over fewer than ten atoms.", "run_times": ["r²SCAN and HSE06 on the channel's crystal in our DFT code (8 atoms): 28 s on 16 vCPUs (AMD EPYC).", "melt, quench and vibrations of the glass with PET-MAD, 6 runs (121 atoms): 1,303 to 3,117 s each on 4 vCPUs (AMD EPYC, Intel Xeon).", "r²SCAN relaxation of the glass in our DFT code, 6 runs (121 atoms): 171 to 820 s each on 16 vCPUs (AMD EPYC, Intel Xeon).", "levels of the glass in our DFT code, once with HSE06 and twice with dielectric-dependent PBE0, 6 runs (121 atoms): 179 to 429 s each on 16 vCPUs (AMD EPYC, Intel Xeon).", "melt and quench of the insulator on the channel with PET-MAD, 10 runs (265 atoms): 615 to 1,478 s each on 16 vCPUs (AMD EPYC, Intel Xeon).", "r²SCAN relaxation of the stack in our DFT code, 10 runs (265 atoms): 274 to 364 s each on 16 vCPUs (AMD EPYC, Intel Xeon)."]}